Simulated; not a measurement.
{"formula": "Cu2GeTeS2", "space_group": "Imm2", "property": "spin–orbit splittings at the band edges", "method": {"name": "r²SCAN with spin–orbit coupling", "program": "dft", "known_error": "In our tests on 11 semiconductors with no atom heavier than tellurium, r²SCAN's split-off energies were typically 5% under the measured ones (in Carrier and Wei, arXiv:cond-mat/0403409), while its gaps are usually too narrow, and its spin splittings have had only one test against measurement (Sakano et al., arXiv:1205.3005)."}, "notes": ["The bands, and so the gap, were made self-consistent with spin–orbit coupling, with no atom moved.", "Coordinates of k are in the reciprocal axes of the conventional cell.", "The remaining notes are on the crystal's structure and ground state.", "r²SCAN puts Cu's and Ag's filled d levels too high, so such a compound's gap is typically 0.6 to 1.1 eV too narrow, and can close."], "caution": "Some of these results are doubtful; see the notes after them.", "values": {"r²SCAN_gap_without_the_coupling_eV": 0.34, "r²SCAN_gap_with_the_coupling_eV": 0.33, "valence_top_at": "near k = (0.01, 0, 0)", "conduction_bottom_at": "near k = (0.01, 1, 0.32)", "valence_spin_splitting_meV": 20, "valence_spin_splitting_coefficient_α_eV_Å": 0.92, "conduction_spin_splitting_meV": 14}, "structure": {"cell": {"a": 3.933, "b": 11.466, "c": 5.55}, "sites": [["Cu", "4d", 0, 0.3153, 0], ["Ge", "2a", 0, 0, 0.0869], ["Te", "2b", 0, 0.5, 0.2739], ["S", "4d", 0, 0.1706, 0.2858]], "relaxed_in": "r²SCAN", "starting_structure": "a calculated one, made by putting other elements into a structure from the Materials Project or the Crystallography Open Database and relaxing it with the learned potential PET-OMat"}, "ground_state": {"method": "r²SCAN", "program": "dft", "energy_above_hull_meV_per_atom": 25, "magnetic_order": "none"}, "notes_on_the_results": {"notes": ["r²SCAN's gap with the coupling, 0.33 eV, is well under HSE06's with spin–orbit coupling, 1.00, which can make the spin splittings many times too large.", "Without the coupling, neither edge is a threefold level that lies clear of the other bands, so no split-off energy is given.", "Spins at the valence edge: the band's two branches lie 20 meV apart. The edge lies 0.012 Å⁻¹ from Γ, where time reversal makes them meet, and 5.4 meV higher than the band there. Near Γ they part by 2αk, with a linear coefficient α of 0.92 eV Å along [1 0 0] and next to nothing across it. The spins keep mostly to one axis, along [0 1 0]. Their component along it makes up 99% of their squared length, with each direction of k weighted by its splitting squared. By the same measure, Rashba's pattern makes up 58%.", "Spins at the conduction edge: the band's two branches lie 14 meV apart, with their spins along [0 1 0]. The edge is a valley away from the k-points at which time reversal makes them meet, so it has no linear coefficient. Of such points the band comes nearest to the edge at the zone-boundary point k = (0.5, 0, 0.5), 145 meV higher, near which its branches part by 2αk, with α of 0.54 eV Å along [0 1 0], 0.28 along [2 0 −1], and next to nothing at right angles to both."]}, "run_times": {"this_property": ["r²SCAN+SOC single point with band energies (6 atoms, 128 k-points, with a search for the band edges over many further k-points): 20 s on 16 vCPUs (AMD EPYC)."]}}